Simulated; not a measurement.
{"formula": "MnCuAu4", "space_group": "P4/mmm", "property": "magnetocrystalline anisotropy and orbital moments", "method": {"name": "r²SCAN with spin–orbit coupling, in the projected form, by second variation, summed by tetrahedra", "program": "dft", "known_error": "On 20 ferromagnetic metals in our tests, given their measured structures and orders, it had the measured easy direction for 16 and the anisotropy constant within a factor of two for 10, but another order can reverse its sign. r²SCAN has no unique form for spins that can tilt. On 60 random magnets with small cells, in the DFT code but with smearing, older PAW data and coarser k-meshes, the spin–orbit part in its multicollinear form, which we trust less, differed from the projected form's by a median of 21%, and had the other sign for 6. In the projected form, second variation came within 10% of self-consistent runs for 56 of the 58 of those that had both."}, "notes": ["With so heavy an element, second variation can be a third off a self-consistent result.", "The anisotropy is for 0 K, and includes the dipolar energy. We haven't tested the orbital moments against measurements.", "An element's sites are numbered as they come in the structure.", "The remaining notes are on the crystal's structure and ground state.", "r²SCAN can give a metal moments that are too large, or that the real one lacks, and can choose the wrong order."], "structure": {"cell": {"a": 3.296, "c": 8.963}, "sites": [["Mn", "1a", 0, 0, 0], ["Cu", "1d", 0.5, 0.5, 0.5], ["Au", "2g", 0, 0, 0.3458], ["Au", "2h", 0.5, 0.5, 0.1622]], "relaxed_in": "r²SCAN", "starting_structure": "a calculated one from the Open Quantum Materials Database"}, "values": {"anisotropy_constant_MJ_per_m3": -1.71, "anisotropy_energy_meV_per_magnetic_atom": -1.0, "easy_plane_at_right_angles_to": "c", "direction_is_clear_of_the_k_point_error": true, "orbital_moments_μB": {"spins along c": {"Mn": 0.011, "Au2": 0.019}, "spins along a": {"Mn": -0.007, "Au2": 0.024}}}, "ground_state": {"method": "r²SCAN", "program": "dft", "energy_above_hull_meV_per_atom": 29, "magnetic_order": "antiferromagnetic"}, "notes_on_the_results": {"notes": ["In the calculated order, spins are parallel out to 7.37 Å, and opposed in all of the Mn–Mn pairs at 8.96 Å and in none at 9.32 Å. The real crystal's pattern can be another.", "Spin–orbit coupling is added to the collinear state by second variation. In r²SCAN the spin moments within atomic spheres are Mn ±4.17, Au2 ±0.06 μB.", "The spins lie in the plane at right angles to c. Along c they cost 1.04 meV per magnetic atom more, so K = −1.71 MJ/m³, to within about 0.02 from the k-points and how they are summed.", "In meV per magnetic atom, the energy along a less that along c is made of −0.86 from spin–orbit coupling in second variation with smearing, +0.00 from removing the smearing and −0.18 from the dipolar fields between the atoms (without a sample's shape). Half the change in each element's spin–orbit energy is Mn +0.26, Cu +0.03, Au −1.05. That splits what two elements cause together equally between them, and would add up to the first part if second order were exact.", "Orbital moments are means over a site's atoms, projected on orthogonalised (Löwdin) atomic orbitals, in second variation, and positive where parallel to the atom's spin.", "The dipolar part is summed over the spin density of the run without spin–orbit coupling. It leaves out each atom's field on itself, taking an atom to be all the points that lie nearest to it.", "In its projected form, r²SCAN sees the spin density only along the direction that is being tested, so a tilt of the spins away from that direction has no exchange field.", "The finest k-mesh has 9,801 points. The directions' energies are summed on it by tetrahedra, which have no smearing but converge more slowly with the k-mesh. The density, the spin and orbital moments and the elements' shares have a Gaussian smearing of 0.1 eV. The PAW data and the cutoff, of 528 eV, are the defaults of the DFT code."]}, "run_times": {"this_property": ["r²SCAN single point (12 atoms, 363 k-points, spin-polarised): 38 s on 8 vCPUs (Intel Xeon).", "NumPy and SciPy, dipolar sum over the spin density: 10 s on 8 vCPUs (Intel Xeon).", "r²SCAN single point with force-theorem magnetic anisotropy, continued from the converged state, 2 runs (12 atoms, 363 k-points, spin-polarised): 6.5 min (2,904-point k-mesh for the non-self-consistent bands) and 13 min (9,801-point k-mesh for the non-self-consistent bands) on 8 vCPUs (Intel Xeon).", "Together these used 2.7 vCPU-hours."]}}